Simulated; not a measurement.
{"formula": "Fe2Co2NiIrGa2", "space_group": "P-4m2", "property": "magnetic moments under pressure", "method": {"name": "r²SCAN, from cells of slightly less and more volume with the shape and atoms relaxed, at 0 K", "program": "dft", "known_error": "In our tests of r²SCAN on three strongly magnetic metals, the net moment's fall with pressure was within 12% of the measured one in two of them, but three times too small in YFe₂, and in 29 crystals whose d ln m/d ln V was 1 or more, another meta-GGA found no magnetic order in half, and typically differed by a factor of two in the rest."}, "notes": ["The values leave out spin–orbit coupling.", "The remaining notes are on the crystal's structure and ground state.", "r²SCAN puts the magnetic metals Cr, Fe and Co too low in energy beside many of their compounds, so one that has been made can seem unstable, most of all where that element is among its competing phases.", "r²SCAN can give a metal moments that are too large, or that the real one lacks, and can choose the wrong order."], "structure": {"cell": {"a": 4.11, "c": 5.825}, "sites": [["Fe", "2g", 0, 0.5, 0.243], ["Co", "1a", 0, 0, 0], ["Co", "1c", 0.5, 0.5, 0.5], ["Ni", "1b", 0.5, 0.5, 0], ["Ir", "1d", 0, 0, 0.5], ["Ga", "2g", 0, 0.5, 0.7601]], "relaxed_in": "r²SCAN", "starting_structure": "a calculated one from the Open Quantum Materials Database"}, "values": {"log_moment_slope_with_log_volume": 0.45, "hydrostatic_bulk_modulus_GPa": 198}, "ground_state": {"method": "r²SCAN", "program": "dft", "energy_above_hull_meV_per_atom": 36, "magnetic_order": "ferromagnetic"}, "notes_on_the_results": {"notes": ["With 2% less and more volume (steps of 0.02 in ln V), and the shape and atoms relaxed, in the same magnetic order, the pressure changes by +4.14 and −3.77 GPa, which is a bulk modulus of 198 GPa. Each 1% of volume changes a by 0.34% and c by 0.32%.", "The integral of the spin density's size, which is 1.47 μB per atom, changes by −0.92% when squeezed and by +0.89% when stretched, so d ln m/d ln V is 0.45. The net moment changes by −0.069 and +0.065 μB per formula unit."]}, "run_times": {"this_property": ["r²SCAN relaxation in a fixed cell, 5 runs (8 atoms, 864 k-points, spin-polarised): from 28 s (1 step) to 37 s (3 steps) on 16 vCPUs (Intel Xeon), summing to 2.7 min."]}}